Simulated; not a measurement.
{"formula": "In2S3", "space_group": "Imm2", "property": "piezoelectric response", "method": {"name": "r²SCAN+rVV10, from the Berry phases and stresses of strained cells, the Born charges and the vibrations at Γ, at 0 K, with the response to a field in r²SCAN", "program": "dft", "known_error": "In our tests of r²SCAN on three crystals like wurtzite, d₃₃ was 2 to 20% from the measured one, and a soft crystal's coefficients, or those whose electrons' and atoms' parts largely cancel, can be much further off."}, "notes": ["The coefficients are the independent ones of one domain, in Voigt's notation, with x along a and y in the plane of a and b. e is for a held strain, and d for a free crystal. Both change sign in the inverted crystal.", "The remaining notes are on the crystal's structure and ground state.", "The gap in r²SCAN+rVV10 is typically 20 to 30% too narrow, by our tests."], "structure": {"cell": {"a": 3.944, "b": 11.964, "c": 5.482}, "sites": [["In", "4d", 0, 0.1565, 0], ["S", "2a", 0, 0, 0.2718], ["S", "4d", 0, 0.3409, 0.2165]], "relaxed_in": "r²SCAN+rVV10", "starting_structure": "a calculated one from the Alexandria database"}, "values": {"largest_longitudinal_e_C_per_m2": 0.34, "largest_longitudinal_d_pC_per_N": 8.5, "largest_shear_d_pC_per_N": 18.5, "size_of_hydrostatic_d_pC_per_N": 0.5, "largest_longitudinal_g_mV_m_per_N": 108, "largest_thickness_coupling_k2_percent": 2.8, "largest_shear_thickness_coupling_k2_percent": 8.6, "largest_clamped_film_e31f_C_per_m2": 0.34, "largest_harvesting_figure_GPa": 1.6, "e_C_per_m2": {"e15": -0.07, "e24": 0.37, "e31": -0.16, "e32": 0.17, "e33": -0.05}, "d_pC_per_N": {"d15": -2.8, "d24": 18.5, "d31": -1.4, "d32": 5.7, "d33": -4.8}, "elastic_constants_GPa": {"C11": 77.9, "C12": 7.9, "C13": 21.0, "C22": 52.6, "C23": 25.3, "C33": 33.5, "C44": 20.3, "C55": 23.6, "C66": 5.7}}, "ground_state": {"method": "r²SCAN+rVV10", "program": "dft", "energy_above_hull_meV_per_atom": 69, "magnetic_order": "none"}, "notes_on_the_results": {"notes": ["The longitudinal e is largest in size along (x, y, z) = (0.00, 0.83, 0.56), at +0.34 C/m². Of that, −0.47 comes from the electrons with the atoms held, and +0.81 from the atoms' shifts.", "A plate's most nearly longitudinal thickness vibration has a coupling k² of up to 2.8%, with the plate's normal along (x, y, z) = (0.00, 0.83, 0.56). Along it, the static permittivity with the cell held is 8.3, and the stiffness against stretching is 56 GPa. A shear thickness vibration's k² is up to 8.6%, with the normal along b. Its motion is along (x, y, z) = (0.00, 0.00, 1.00), with an e of 0.37 C/m² in size and a stiffness at zero field of 20.3 GPa. The static permittivity along that normal is 8.3.", "In a film that its substrate holds in the plane, the transverse coefficient e₃₁,f, which is the charge on its faces for a stretch in the plane, is up to 0.34 C/m² in size, with the film's normal along (x, y, z) = (0.00, 0.77, 0.64). With that normal, e₃₁,f is −0.34 C/m² for a stretch along (x, y, z) = (0.00, −0.64, 0.77), against −0.19 for one across that. Of the −0.34, +0.41 comes from the electrons with the atoms held, and −0.75 from the atoms' shifts. The harvesting figure e₃₁,f²/ε is up to 1.6 GPa, with the normal along (x, y, z) = (0.00, 0.77, 0.64), where the film's relative permittivity is 8.5.", "In size, the largest longitudinal d is 8.5 pC/N, along (x, y, z) = (0.00, 0.85, 0.53). The largest voltage coefficient g of a plate with electrodes on its faces, which is d over the free crystal's permittivity, both along its normal, is 108 mV m/N, along (x, y, z) = (0.00, 0.84, 0.54). The largest shear coefficient of any cut is 18.5 pC/N in size, with the field along b, and the shear in a plane that contains the field. The hydrostatic coefficient, which is the polarisation that an equal pressure on all sides gives, is 0.5 pC/N in size. For a field along the polar axis, in whichever sense gives the larger result, the least of the three principal strain coefficients is −4.8 pC/N.", "The remaining notes are on the crystal's structure and ground state.", "The crystal lies 69 meV per atom above another structure of this formula, a measured one (COD 4000813) in space group I4_1/amd."]}, "run_times": {"this_property": ["r²SCAN+rVV10 finite-difference Γ-point phonons with their ground state, 2 runs (5 atoms): 38 s (200 k-points) and 82 s (648 k-points) on 16 vCPUs (Intel Xeon).", "r²SCAN DFPT permittivity and Born charges with their ground state (5 atoms, 200 k-points, further k-points of its own for the field's response): 35 s on 16 vCPUs (Intel Xeon).", "r²SCAN+rVV10 single point with Berry-phase polarisation (5 atoms, 9×9×9 k-mesh): 25 s on 4 vCPUs (Intel Xeon).", "r²SCAN+rVV10 single point with Berry-phase polarisation, 6 runs (5 atoms, 9×9×9 k-mesh): 12 to 20 s each on 16 vCPUs (Intel Xeon), summing to 88 s.", "Together these used 66 vCPU-minutes."]}}